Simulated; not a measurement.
{"formula": "Sr8Bi4OF2", "space_group": "I4/mmm", "property": "lattice thermal conductivity", "of": {"temperature_K": 300}, "method": {"name": "harmonic phonons by finite displacements in r²SCAN+rVV10", "program": "Our DFT code for the forces and phonopy 4.13 for the interpolation, with our own scripts for the force constants and sums", "known_error": "In our tests of r²SCAN, 11 of 136 crystals with a measured structure had an imaginary mode, and in 7 crystals whose lowest mode was at 20i to 73i cm⁻¹, VASP's lay within 9 cm⁻¹ of it."}, "notes": ["Wavevectors q are in the reciprocal axes of the conventional cell.", "The vibrations are calculated without spin–orbit coupling, which can shift them with such heavy atoms.", "The remaining notes are on the crystal's structure and ground state.", "Without spin–orbit coupling, the gap in r²SCAN+rVV10 of a compound of Pb, Bi or Po can be far wider than the real one, as it is in PbTe and Bi₂Te₃.", "With spin–orbit coupling a gap in r²SCAN+rVV10 is usually too narrow, so it needn't be nearer the real one than the gap without."], "values": {"conductivity_W_per_m_K": null}, "structure": {"cell": {"a": 4.954, "c": 36.17}, "sites": [["Sr", "4c", 0, 0.5, 0], ["Sr", "4d", 0, 0.5, 0.25], ["Sr", "4e", 0, 0, 0.0823], ["Sr", "4e", 0, 0, 0.34], ["Bi", "4e", 0, 0, 0.1778], ["Bi", "4e", 0, 0, 0.4328], ["O", "2a", 0, 0, 0], ["F", "4e", 0, 0, 0.2711]], "relaxed_in": "r²SCAN+rVV10", "starting_structure": "a calculated one, made by putting other elements into a structure from the Materials Project or the Crystallography Open Database and relaxing it with the learned potential PET-OMat"}, "ground_state": {"method": "r²SCAN+rVV10", "program": "our DFT code", "energy_above_hull_meV_per_atom": 18, "magnetic_order": "none"}, "notes_on_the_results": {"notes": ["No conductivity was calculated, since the Boltzmann equation needs every phonon to be real.", "There are imaginary modes at 3 of the 4 wavevectors that were calculated. The lowest calculated mode is 67i cm⁻¹ at q = (1/2, 0, 1/2). It has 45% of its kinetic energy on Sr, 41% on O and 14% on Bi, and moves the atoms mostly along c. O moves furthest. So the crystal would distort at 0 K, unless zero-point motion prevents it. Heat can make such a structure stable, which harmonic phonons can't show."]}, "run_times": {"this_property": ["Our DFT code, r²SCAN+rVV10 single point, 48 runs: from 12 s (15 atoms, 200 k-points) to 2.0 min (30 atoms, 100 k-points) on 16 vCPUs, summing to 63 min.", "Our DFT code, r²SCAN DFPT permittivity and Born charges with their ground state (15 atoms, 49 k-points, 200-point k-mesh for the density and further k-points of its own for the field's response): 95 s on 16 vCPUs (AMD EPYC).", "phonopy, phonon spectrum and thermal properties from given force constants (15 atoms): 4 s on 4 vCPUs (AMD EPYC).", "phonopy, phonon density of states from given force constants (15 atoms): 3 s on 4 vCPUs (AMD EPYC).", "Together these used 17 vCPU-hours."]}}